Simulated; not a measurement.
{"defect": "Al in place of Si", "place": "3.0 Å from the electrode's outer plane at interface 1, in the amorphous SiO₂", "stack": "amorphous SiO₂ between W(110) electrodes with 1.8 more O per nm²", "series": ["Al in place of the oxide's cation, in a stack of amorphous SiO₂ between W(110) electrodes with 1.8 more O per nm², by its depth", "Impurities in place of the oxide's cation at interface 1, in a stack of amorphous SiO₂ between W(110) electrodes with 1.8 more O per nm², by the element", "Al in place of the oxide's cation at the interface, for amorphous SiO₂ between electrodes, by the electrode"], "model": "The clean cell has 210 atoms and an area of 114 Å², with sides of 10.4 and 11.0 Å. It repeats the electrode and the oxide with no vacuum, so it's a shorted capacitor with two interfaces, whose outer planes of metal are 19.6 Å apart. The electrode is 5 atomic planes of bcc W(110). It has r²SCAN's lattice. The oxide has 2 O atoms beyond its formula for each interface. The learned potential PET-MAD melted the oxide and cooled it over 19 ps to its bulk's density, with springs that kept the electrode whole, the silica fully bonded and the layers from mixing. r²SCAN took the lowest of 2 such stacks, tried 28 local disturbances on it (none of the last round lowered it by over 0.06 eV), and relaxed its atoms and period. It is one model, and a real interface has many structures. A barrier comes from a straight line through the oxide's inner potentials, extended towards the metal, though in a glass they can bend. ", "method": "Plane-wave PAW DFT, with waves that fade out about a cutoff of 510 eV and end at 561, a shifted 2×2×1 k-mesh and 0.2 eV of Gaussian smearing, extrapolated to none. The meta-GGA r²SCAN relaxed all the atoms. The screened hybrid HSE06, the meta-GGA LAK and the GGA PBEsol are single points on its structures. Each functional's last run had a search for lower electronic states, and a free spin unless a note says otherwise. A hybrid gives the oxide the widest gap of these, and is the least suited to the metal. The learned potential PET-MAD relaxed 16 starts at this site. r²SCAN relaxed 3 of the resulting forms. Before r²SCAN's lowest form was chosen, another learned potential relaxed 64 distortions of the best so far, and r²SCAN relaxed 3 of the new forms that it gave. The lattice is the clean stack's. Every formation energy includes r²SCAN's step to a 4×4×1 mesh, which is −0.07 eV. The oxide's band edges are its bulk's in the same functional, lined up by the potential at its inner atoms. A glass's lie in the tails of its bands. The cell is neutral, so any charge on the defect comes from the electrodes, whose Fermi level sets it. Every value is for this cell's 8.8 × 10¹³ defects per cm², with no correction to a lone defect. Inside the oxide that density favours smaller charges, lowers a positive defect's levels and raises a negative one's. No value has vibrations or temperature.", "known_errors": "Against 10 measured barriers for electrons, in stacks with stoichiometric interfaces, HSE06 was 1.34 eV off on average (42% of their size), mostly too low. That failed our check, as it did no better between like cases than predicting no change. Against 8 measured barriers for electrons, in stacks with oxidised interfaces, HSE06 was 0.80 eV off on average (25% of their size), mostly too low. That failed our check, as it did no better between like cases than predicting no change. A defect's shift of the barrier had the measured sign in 9 of 9 cases in HSE06, as a median over sites, though 7 of those medians were under 0.1 eV. No formation energy or size of a shift was checked. Where this model's barriers differ from a real gate's, a defect inside the oxide can take another charge there, and its energy differs by about its charge times that. In r²SCAN, doubling the cell's area (at one k-point) lowered the formation energies of charged defects inside the oxide by 0.07 to 0.21 eV in HfO₂ (four cases, averaging 3.5% of their mean size) and by 0.4 to 0.5 eV in SiO₂ (three, 23%). It moved two in amorphous Al₂O₃ by −0.1 and +0.7 eV, the second of which had rebuilt the small cell's glass, and two at an interface by up to 0.06 eV. A harder search, from other random starts, agreed within 0.02 eV in 22 of 23 sampled cases, and lowered one O vacancy in a glass by 1.4 eV (23%). Both used only PET-MAD. Further starts from another learned potential lowered 5 of 50 cases by over 0.1 eV, by a median of 0.4 eV (19%) and up to 4.8, and the method says whether this case had those. No search annealed, so a lower form can still be missed, above all in a glass.", "notes": ["In r²SCAN O189 has left its site, 1.8 Å from the electrode's outer plane at interface 1, for a place 2.0 Å away and 1.3 Å from the electrode's outer plane at interface 1. So the values are of the defect together with that rearrangement.", "In r²SCAN the bonding also changed over 5 Å from the defect (W71–O155), which is particular to this model, and the bands' shifts include that dipole. Atoms there moved by up to 1.3 Å, so in another cell the energy could differ by half an eV or more.", "The barrier's shift is this form's, and not the defect's in general. In r²SCAN another form, in which no atom has left its site, is 0.99 eV higher, and at this cell's density shifts it by +0.49 eV instead of +0.37."], "conventions": "A formation energy exchanges atoms with fcc Al and Si. A solid element has its r²SCAN structure and no spin, and a hybrid's energy for a metal is a doubtful zero. Edges and peaks count from the Fermi level, and the near atoms' places from the defect, with z rising through the oxide from interface 1 to 2. The barrier runs from the Fermi level to the oxide's conduction edge. The bands' shift fades towards a far electrode because the two are shorted. The barrier's shift follows that of the bands back to the nearer interface, and a positive one raises the electrode's effective work function. A peak is one in the density of Kohn–Sham states on the oxide's atoms near the defect, between −5 and +2.8 eV, and isn't a charge transition level. An orbital of both spins that lay wholly on those atoms would count as two states.", "the_site_in_the_clean_stack_in_r²SCAN": [{"atom": "Si142", "bonds_angstrom": ["O 1.60", "O 1.61", "O 1.64", "O 1.64"], "bader_charge": 3.34}], "electron_barrier_of_the_clean_interface_eV": {"HSE06": 2.82, "LAK": 2.27, "r²SCAN": 2.51, "PBEsol": 2.14}, "agreement_of_the_functionals": {"formation_energy": "the same sign in all, with a spread of 0.18 eV, or 8% of its mean size", "shift_of_the_barrier": "the same sign in all, with a spread of 0.05 eV, or 13% of its mean size"}, "relaxed_structure": {"r²SCAN": {"bonds_angstrom": {"Al211": {"O139": 1.72, "O83": 1.74, "O189": 1.81, "O109": 1.83}}, "new_bonds_between_host_atoms_angstrom": {"W69–O120": 2.04, "W70–O120": 2.03, "W71–O138": 2.21, "W72–Si183": 2.99, "W74–O189": 2.0, "W75–O138": 2.47, "W78–O189": 2.14}, "broken_bonds_angstrom": {"W68–O109": 3.64, "W71–O155": 3.56, "W72–O109": 3.26, "W73–O120": 3.23, "W77–O189": 3.38, "Si143–Si183": 2.79}, "largest_move_of_a_host_atom_angstrom": {"within 5 Å": 2.0, "beyond": 1.25}, "near_atoms_angstrom": {"Al211": [0.0, 0.0, 0.0], "O139": [0.13, 1.24, 1.19], "O83": [-1.18, -1.14, 0.55], "O189": [-0.5, -0.17, -1.73], "O109": [1.69, 0.07, -0.71], "Si163": [1.53, 1.79, 1.75], "O120": [-0.63, 2.47, -1.82], "Si107": [-2.57, -1.8, 0.16], "W73": [1.34, 0.15, -2.91], "Si183": [3.0, 1.17, -0.68], "O104": [2.46, 2.25, 0.48], "O127": [2.31, 0.62, 2.54], "O141": [-0.08, -2.99, -1.85], "W74": [-1.47, 1.0, -3.04], "W78": [-1.21, -1.74, -3.0], "O146": [-2.74, -2.09, -1.5], "O108": [-3.86, -0.87, 0.48]}}}, "other_minima_without_the_electronic_search": {"r²SCAN": [{"eV_higher": 0.79, "bonded_to": "four O"}, {"eV_higher": 0.99, "bonded_to": "four O"}, {"eV_higher": 1.1, "bonded_to": "four O"}]}, "electrons": {"HSE06": {"oxide_edges_nearest_the_defect_in_the_clean_stack_eV": {"valence": -4.64, "conduction": 2.83}, "those_edges_as_the_layer_of_defects_shifts_them_eV": {"valence": -4.41, "conduction": 3.06}, "peaks_that_it_adds_in_that_gap": [{"eV": -4.25, "state": "filled", "states_on_the_near_atoms": 2.3, "mostly_on": ["O139", "O104", "O127"]}], "bader_electrons_gained_by_the_electrode": -0.49, "bader_charges": {"Al211": 2.58, "O139": -1.67, "O83": -1.66, "O189": -1.38, "O109": -1.61}, "their_changes_from_the_clean_stack": {"O139": 0.0, "O83": 0.02, "O189": 0.08, "O109": -0.12}, "spin_on_the_near_atoms_muB": 0.0, "shift_of_the_oxide's_bands_eV_by_distance_from_that_interface": {"4 Å": 0.24, "8 Å": 0.23, "10 Å": 0.22, "13 Å": 0.11, "16 Å": 0.06}}, "LAK": {"oxide_edges_nearest_the_defect_in_the_clean_stack_eV": {"valence": -3.94, "conduction": 2.28}, "those_edges_as_the_layer_of_defects_shifts_them_eV": {"valence": -3.72, "conduction": 2.5}, "peaks_that_it_adds_in_that_gap": [{"eV": -3.53, "state": "filled", "states_on_the_near_atoms": 2.6, "mostly_on": ["O139", "O104", "O127"]}], "bader_electrons_gained_by_the_electrode": -0.56, "bader_charges": {"Al211": 2.6, "O139": -1.69, "O83": -1.68, "O189": -1.4, "O109": -1.62}, "their_changes_from_the_clean_stack": {"O139": 0.01, "O83": 0.03, "O189": 0.09, "O109": -0.11}, "spin_on_the_near_atoms_muB": 0.0, "shift_of_the_oxide's_bands_eV_by_distance_from_that_interface": {"4 Å": 0.22, "8 Å": 0.21, "10 Å": 0.2, "13 Å": 0.1, "16 Å": 0.06}}, "r²SCAN": {"oxide_edges_nearest_the_defect_in_the_clean_stack_eV": {"valence": -3.85, "conduction": 2.51}, "those_edges_as_the_layer_of_defects_shifts_them_eV": {"valence": -3.63, "conduction": 2.73}, "peaks_that_it_adds_in_that_gap": "none found", "bader_electrons_gained_by_the_electrode": -0.5, "bader_charges": {"Al211": 2.59, "O139": -1.68, "O83": -1.67, "O189": -1.37, "O109": -1.61}, "their_changes_from_the_clean_stack": {"O139": 0.0, "O83": 0.02, "O189": 0.09, "O109": -0.12}, "spin_on_the_near_atoms_muB": 0.0, "shift_of_the_oxide's_bands_eV_by_distance_from_that_interface": {"4 Å": 0.22, "8 Å": 0.21, "10 Å": 0.2, "13 Å": 0.1, "16 Å": 0.06}}, "PBEsol": {"oxide_edges_nearest_the_defect_in_the_clean_stack_eV": {"valence": -3.49, "conduction": 2.14}, "those_edges_as_the_layer_of_defects_shifts_them_eV": {"valence": -3.29, "conduction": 2.34}, "peaks_that_it_adds_in_that_gap": "none found", "bader_electrons_gained_by_the_electrode": -0.44, "bader_charges": {"Al211": 2.54, "O139": -1.63, "O83": -1.62, "O189": -1.32, "O109": -1.56}, "their_changes_from_the_clean_stack": {"O139": 0.0, "O83": 0.03, "O189": 0.08, "O109": -0.13}, "spin_on_the_near_atoms_muB": 0.0, "shift_of_the_oxide's_bands_eV_by_distance_from_that_interface": {"4 Å": 0.2, "8 Å": 0.2, "10 Å": 0.19, "13 Å": 0.1, "16 Å": 0.06}}}, "run_times": ["search of the defect's forms with the learned potential PET-MAD (210 atoms): 124 s on 16 vCPUs (Intel Xeon).", "relaxation with r²SCAN, 8 runs (210 atoms): 64 to 1,794 s each on 16 vCPUs (AMD EPYC, Intel Xeon, Intel Xeon 6975P-C, Intel Xeon Platinum 8259CL, Intel Xeon Platinum 8488C).", "single point with r²SCAN, 4 runs (210 atoms): 173 to 953 s each on 32 vCPUs (AMD EPYC, AMD EPYC 9755, Intel Xeon).", "relaxations with a learned potential, and not DFT (210 atoms): 13 s on one shared H100.", "single point with HSE06 (210 atoms): 126 s on one H200.", "single point with HSE06 (210 atoms): 7,799 s on 60 vCPUs (Intel Xeon).", "single point with LAK, 2 runs (210 atoms): 445 to 1,526 s each on 32 vCPUs (AMD EPYC, AMD EPYC 9755).", "single point with PBEsol, 2 runs (210 atoms): 182 to 349 s each on 32 vCPUs (AMD EPYC)."]}